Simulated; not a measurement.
{"series": "Quadrupole couplings: single H atoms in oxygen vacancies in amorphous Ga–Zn oxides", "what_changes": "Zn's share of the cations, and the rate of cooling where the members' names differ in it", "about": "These values are gathered from the members' own records, and the series may have further members that aren't given here. A pair of members is compared in the methods that have both. The methods disagree on it if two put it in opposite orders, each by more than any stated margin, and it's otherwise too close to tell if one is within that margin. Signs are counted likewise. A percentage is null where the mean size is within the margin. Agreement between methods doesn't show that they're right.", "quantities": [{"quantity": "the mean over a film of the size of ²H's C_Q at an H on metal at charge +1, in MHz", "methods_and_checks": ["Plane-wave PAW DFT in VASP 6.6.1, with the potentials In_d, Ga_d_GW, Zn, O and H, at 450 eV, in a periodic amorphous cell of about 72 metal atoms, made self-consistent at the one k-point (¼, ¼, ¼). Each run begins with a rough one in PBEsol, which in a charged cell gives a BRMIX warning, as it starts from neutral atoms. Every run is a single point at a structure that r²SCAN relaxed in our DFT code, in a cell that a learned potential had quenched. A defect's structure is a minimum from a search about one site. It needn't be the lowest there, nor its charge the stable one. The cell has one defect for about 100 O, and a uniform background cancels any charge. Its O are matched to the perfect film's by the least movement, which also names any vacant site, and a distance from the defect is from the nearest of that site and its H. r²SCAN and LAK are meta-GGAs, and HSE06 is a screened hybrid. A quadrupole coupling, as NMR sees it, is C_Q = eQV_zz/h, where V_zz is the largest principal value in size of the electric field gradient at the nucleus, with the atoms at rest and no spin. η is that tensor's asymmetry, from 0 to 1, and near 1 the sign of C_Q means little. Q is 2.85783 for ²H, −25.58 for ¹⁷O, 772 for ¹¹⁵In, 107 for ⁷¹Ga and 122 for ⁶⁷Zn, in mb (Pyykkö, Mol. Phys. 116, 1328, 2018), the last good to 8%. The cores are frozen, so their polarisation is left out. The atoms described are any H, any hydroxyl's O, the nearest metal to any H on metal and, where electrons are trapped, the nearby metal or pair of metals whose spheres gain most s electrons in r²SCAN. Beside an H, those must also match the metals that hold the electrons in our DFT code. If that leaves no O or no metal, the most changed one is added, which is that within 4 Å whose 1s level the defect moves most, up or down. In, Ga and Zn count as bonded to O within 2.65, 2.35 and 2.5 Å, and to H within 2.45, 2.2 and 2.25, and H to O within 1.3. Against PySCF's r²SCAN with all electrons in 11 small molecules, the gradients at In, Ga and Zn were on average 10 to 12% too small with the usual potentials, and 2 to 4% with semicore ones, which free the next s and p shells. With either they were about 4% too small at O, and 3% too large at H. In four cells of amorphous InGaZnO₄, semicore potentials raised In's by 10%, Ga's by 9% and Zn's by 4%. No value here is corrected for that. In five defects' cells with the usual potentials, a cutoff of 600 eV or four k-points moved an element's in r²SCAN by under 1% on average. No larger cell was tried, and no second code has repeated a film. Against seven measured couplings of Zn, Ga and O in crystalline oxides and hydroxides, r²SCAN's median miss was 20%, which misses our bar of 15%, LAK's 20% and HSE06's 18%. r²SCAN's were 20 to 26% too small at three Ga, 43% at the one Zn, and up to 17% too large at three O. With semicore potentials, which we tried afterwards, its median miss was 18%. We found none at In or H, or in a film. Sites with no such form, which can be most of them, give no value. Two sites that lead to one form count once, and a quantity is over those that have it in all its methods. The methods share their atoms, so they can agree on a difference that is only the sample's scatter."], "members": [{"member": "In:Ga:Zn = 0:1:0, cooled at 10 K/ps", "note": "Over 24 values, with a standard error of about 0.002. In 2, the form leaves a lasting rearrangement of the film.", "r²SCAN": 0.074, "LAK": 0.077, "HSE06": 0.076}, {"member": "In:Ga:Zn = 0:5:1, cooled at 10 K/ps", "note": "Over 24 values, with a standard error of about 0.003. In 7, the form leaves a lasting rearrangement of the film.", "r²SCAN": 0.081, "LAK": 0.084, "HSE06": 0.082}, {"member": "In:Ga:Zn = 0:2:1, cooled at 10 K/ps", "note": "Over 25 values, with a standard error of about 0.002. In 5, the form leaves a lasting rearrangement of the film. In 1, the form lies over another that a wider search found at its site.", "r²SCAN": 0.072, "LAK": 0.075, "HSE06": 0.074}, {"member": "In:Ga:Zn = 0:1:1, cooled at 10 K/ps", "note": "Over 24 values, with a standard error of about 0.003. In 3, the form leaves a lasting rearrangement of the film.", "r²SCAN": 0.071, "LAK": 0.073, "HSE06": 0.073}, {"member": "In:Ga:Zn = 0:1:2, cooled at 30 K/ps", "note": "Over 21 values, with a standard error of about 0.003. In 7, the form leaves a lasting rearrangement of the film. In 1, the form lies over another that a wider search found at its site.", "r²SCAN": 0.065, "LAK": 0.068, "HSE06": 0.067}, {"member": "In:Ga:Zn = 0:1:5, cooled at 30 K/ps", "note": "Over 22 values, with a standard error of about 0.003. In 2, the form lies over another that a wider search found at its site. In 3, the form leaves a lasting rearrangement of the film.", "r²SCAN": 0.061, "LAK": 0.063, "HSE06": 0.063}], "agreement": {"margin": 0.005, "all methods": {"on_each_member's_sign": {"agree": 6, "disagree": 0}, "on_each_pair's_order": {"agree": 10, "disagree": 0, "too_close_to_tell": 5}}, "LAK against r²SCAN": {"on_each_member's_sign": {"agree": 6, "disagree": 0}, "on_each_pair's_order": {"agree": 10, "disagree": 0, "too_close_to_tell": 5}, "mean_difference": 0.00267, "mean_absolute_difference_as_percent_of_the_mean_size": 3.8, "mean_absolute_difference_in_changes_between_members_as_percent_of_their_mean_size": 6.3}, "HSE06 against r²SCAN": {"on_each_member's_sign": {"agree": 6, "disagree": 0}, "on_each_pair's_order": {"agree": 11, "disagree": 0, "too_close_to_tell": 4}, "mean_difference": 0.00183, "mean_absolute_difference_as_percent_of_the_mean_size": 2.6, "mean_absolute_difference_in_changes_between_members_as_percent_of_their_mean_size": 3.9}}}, {"quantity": "the mean over a film of the size of ²H's C_Q at an H on metal at charge −1 (with two electrons trapped on metals), in MHz", "methods_and_checks": ["Plane-wave PAW DFT in VASP 6.6.1, with the potentials In_d, Ga_d_GW, Zn, O and H, at 450 eV, in a periodic amorphous cell of about 72 metal atoms, made self-consistent at the one k-point (¼, ¼, ¼). Each run begins with a rough one in PBEsol, which in a charged cell gives a BRMIX warning, as it starts from neutral atoms. Every run is a single point at a structure that r²SCAN relaxed in our DFT code, in a cell that a learned potential had quenched. A defect's structure is a minimum from a search about one site. It needn't be the lowest there, nor its charge the stable one. The cell has one defect for about 100 O, and a uniform background cancels any charge. Its O are matched to the perfect film's by the least movement, which also names any vacant site, and a distance from the defect is from the nearest of that site and its H. r²SCAN and LAK are meta-GGAs, and HSE06 is a screened hybrid. A quadrupole coupling, as NMR sees it, is C_Q = eQV_zz/h, where V_zz is the largest principal value in size of the electric field gradient at the nucleus, with the atoms at rest and no spin. η is that tensor's asymmetry, from 0 to 1, and near 1 the sign of C_Q means little. Q is 2.85783 for ²H, −25.58 for ¹⁷O, 772 for ¹¹⁵In, 107 for ⁷¹Ga and 122 for ⁶⁷Zn, in mb (Pyykkö, Mol. Phys. 116, 1328, 2018), the last good to 8%. The cores are frozen, so their polarisation is left out. The atoms described are any H, any hydroxyl's O, the nearest metal to any H on metal and, where electrons are trapped, the nearby metal or pair of metals whose spheres gain most s electrons in r²SCAN. Beside an H, those must also match the metals that hold the electrons in our DFT code. If that leaves no O or no metal, the most changed one is added, which is that within 4 Å whose 1s level the defect moves most, up or down. In, Ga and Zn count as bonded to O within 2.65, 2.35 and 2.5 Å, and to H within 2.45, 2.2 and 2.25, and H to O within 1.3. Against PySCF's r²SCAN with all electrons in 11 small molecules, the gradients at In, Ga and Zn were on average 10 to 12% too small with the usual potentials, and 2 to 4% with semicore ones, which free the next s and p shells. With either they were about 4% too small at O, and 3% too large at H. In four cells of amorphous InGaZnO₄, semicore potentials raised In's by 10%, Ga's by 9% and Zn's by 4%. No value here is corrected for that. In five defects' cells with the usual potentials, a cutoff of 600 eV or four k-points moved an element's in r²SCAN by under 1% on average. No larger cell was tried, and no second code has repeated a film. Against seven measured couplings of Zn, Ga and O in crystalline oxides and hydroxides, r²SCAN's median miss was 20%, which misses our bar of 15%, LAK's 20% and HSE06's 18%. r²SCAN's were 20 to 26% too small at three Ga, 43% at the one Zn, and up to 17% too large at three O. With semicore potentials, which we tried afterwards, its median miss was 18%. We found none at In or H, or in a film. Sites with no such form, which can be most of them, give no value. Two sites that lead to one form count once, and a quantity is over those that have it in all its methods. The methods share their atoms, so they can agree on a difference that is only the sample's scatter."], "members": [{"member": "In:Ga:Zn = 0:1:0, cooled at 10 K/ps", "note": "Over 27 values, with a standard error of about 0.002. In 27, the form is of a sort that in HSE06 is almost never as stable as charge +1, except in Ga-rich films with no In. In 4, the form leaves a lasting rearrangement of the film. In 7, the form lies over another that a wider search found at its site. In 1, the form relaxes to another structure in HSE06.", "r²SCAN": 0.076, "LAK": 0.079, "HSE06": 0.077}, {"member": "In:Ga:Zn = 0:5:1, cooled at 10 K/ps", "note": "Over 27 values, with a standard error of about 0.004. In 27, the form is of a sort that in HSE06 is almost never as stable as charge +1, except in Ga-rich films with no In. In 9, the form lies over another that a wider search found at its site. In 2, the form leaves a lasting rearrangement of the film.", "r²SCAN": 0.076, "LAK": 0.079, "HSE06": 0.077}, {"member": "In:Ga:Zn = 0:2:1, cooled at 10 K/ps", "note": "Over 26 values, with a standard error of about 0.003. In 26, the form is of a sort that in HSE06 is almost never as stable as charge +1, except in Ga-rich films with no In. In 9, the form lies over another that a wider search found at its site. In 5, the form leaves a lasting rearrangement of the film. In 1, the form is shallow in r²SCAN, and may ionise in a larger cell.", "r²SCAN": 0.071, "LAK": 0.074, "HSE06": 0.073}, {"member": "In:Ga:Zn = 0:1:1, cooled at 10 K/ps", "note": "Over 27 values, with a standard error of about 0.002. In 27, the form is of a sort that in HSE06 is almost never as stable as charge +1, except in Ga-rich films with no In. In 8, the form lies over another that a wider search found at its site. In 3, the form is shallow in r²SCAN, and may ionise in a larger cell. In 3, the form leaves a lasting rearrangement of the film. In 1, the form relaxes to another structure in HSE06.", "r²SCAN": 0.07, "LAK": 0.073, "HSE06": 0.072}, {"member": "In:Ga:Zn = 0:1:2, cooled at 30 K/ps", "note": "Over 23 values, with a standard error of about 0.003. In 12, the form lies over another that a wider search found at its site. In 23, the form is of a sort that in HSE06 is almost never as stable as charge +1, except in Ga-rich films with no In. In 6, the form is shallow in r²SCAN, and may ionise in a larger cell. In 3, the form leaves a lasting rearrangement of the film.", "r²SCAN": 0.067, "LAK": 0.069, "HSE06": 0.069}, {"member": "In:Ga:Zn = 0:1:5, cooled at 30 K/ps", "note": "Over 25 values, with a standard error of about 0.003. In 12, the form is shallow in r²SCAN, and may ionise in a larger cell. In 12, the form lies over another that a wider search found at its site. In 25, the form is of a sort that in HSE06 is almost never as stable as charge +1, except in Ga-rich films with no In. In 1, the form relaxes to another structure in HSE06.", "r²SCAN": 0.054, "LAK": 0.056, "HSE06": 0.056}], "agreement": {"margin": 0.005, "all methods": {"on_each_member's_sign": {"agree": 6, "disagree": 0}, "on_each_pair's_order": {"agree": 7, "disagree": 0, "too_close_to_tell": 8}}, "LAK against r²SCAN": {"on_each_member's_sign": {"agree": 6, "disagree": 0}, "on_each_pair's_order": {"agree": 9, "disagree": 0, "too_close_to_tell": 6}, "mean_difference": 0.00267, "mean_absolute_difference_as_percent_of_the_mean_size": 3.9, "mean_absolute_difference_in_changes_between_members_as_percent_of_their_mean_size": 5.8}, "HSE06 against r²SCAN": {"on_each_member's_sign": {"agree": 6, "disagree": 0}, "on_each_pair's_order": {"agree": 7, "disagree": 0, "too_close_to_tell": 8}, "mean_difference": 0.00167, "mean_absolute_difference_as_percent_of_the_mean_size": 2.4, "mean_absolute_difference_in_changes_between_members_as_percent_of_their_mean_size": 5.8}}}, {"quantity": "the mean over a film of the size of ¹⁷O's C_Q at the most changed O within 4 Å at charge +1, in MHz", "methods_and_checks": ["Plane-wave PAW DFT in VASP 6.6.1, with the potentials In_d, Ga_d_GW, Zn, O and H, at 450 eV, in a periodic amorphous cell of about 72 metal atoms, made self-consistent at the one k-point (¼, ¼, ¼). Each run begins with a rough one in PBEsol, which in a charged cell gives a BRMIX warning, as it starts from neutral atoms. Every run is a single point at a structure that r²SCAN relaxed in our DFT code, in a cell that a learned potential had quenched. A defect's structure is a minimum from a search about one site. It needn't be the lowest there, nor its charge the stable one. The cell has one defect for about 100 O, and a uniform background cancels any charge. Its O are matched to the perfect film's by the least movement, which also names any vacant site, and a distance from the defect is from the nearest of that site and its H. r²SCAN and LAK are meta-GGAs, and HSE06 is a screened hybrid. A quadrupole coupling, as NMR sees it, is C_Q = eQV_zz/h, where V_zz is the largest principal value in size of the electric field gradient at the nucleus, with the atoms at rest and no spin. η is that tensor's asymmetry, from 0 to 1, and near 1 the sign of C_Q means little. Q is 2.85783 for ²H, −25.58 for ¹⁷O, 772 for ¹¹⁵In, 107 for ⁷¹Ga and 122 for ⁶⁷Zn, in mb (Pyykkö, Mol. Phys. 116, 1328, 2018), the last good to 8%. The cores are frozen, so their polarisation is left out. The atoms described are any H, any hydroxyl's O, the nearest metal to any H on metal and, where electrons are trapped, the nearby metal or pair of metals whose spheres gain most s electrons in r²SCAN. Beside an H, those must also match the metals that hold the electrons in our DFT code. If that leaves no O or no metal, the most changed one is added, which is that within 4 Å whose 1s level the defect moves most, up or down. In, Ga and Zn count as bonded to O within 2.65, 2.35 and 2.5 Å, and to H within 2.45, 2.2 and 2.25, and H to O within 1.3. Against PySCF's r²SCAN with all electrons in 11 small molecules, the gradients at In, Ga and Zn were on average 10 to 12% too small with the usual potentials, and 2 to 4% with semicore ones, which free the next s and p shells. With either they were about 4% too small at O, and 3% too large at H. In four cells of amorphous InGaZnO₄, semicore potentials raised In's by 10%, Ga's by 9% and Zn's by 4%. No value here is corrected for that. In five defects' cells with the usual potentials, a cutoff of 600 eV or four k-points moved an element's in r²SCAN by under 1% on average. No larger cell was tried, and no second code has repeated a film. Against seven measured couplings of Zn, Ga and O in crystalline oxides and hydroxides, r²SCAN's median miss was 20%, which misses our bar of 15%, LAK's 20% and HSE06's 18%. r²SCAN's were 20 to 26% too small at three Ga, 43% at the one Zn, and up to 17% too large at three O. With semicore potentials, which we tried afterwards, its median miss was 18%. We found none at In or H, or in a film. Sites with no such form, which can be most of them, give no value. Two sites that lead to one form count once, and a quantity is over those that have it in all its methods. The methods share their atoms, so they can agree on a difference that is only the sample's scatter."], "members": [{"member": "In:Ga:Zn = 0:1:0, cooled at 10 K/ps", "note": "Over 24 values, with a standard error of about 0.21. In 2, the form leaves a lasting rearrangement of the film.", "r²SCAN": 5.66, "LAK": 5.34, "HSE06": 5.83}, {"member": "In:Ga:Zn = 0:5:1, cooled at 10 K/ps", "note": "Over 24 values, with a standard error of about 0.19. In 7, the form leaves a lasting rearrangement of the film.", "r²SCAN": 5.08, "LAK": 4.77, "HSE06": 5.24}, {"member": "In:Ga:Zn = 0:2:1, cooled at 10 K/ps", "note": "Over 25 values, with a standard error of about 0.22. In 5, the form leaves a lasting rearrangement of the film. In 1, the form lies over another that a wider search found at its site.", "r²SCAN": 4.97, "LAK": 4.66, "HSE06": 5.14}, {"member": "In:Ga:Zn = 0:1:1, cooled at 10 K/ps", "note": "Over 24 values, with a standard error of about 0.30. In 3, the form leaves a lasting rearrangement of the film.", "r²SCAN": 4.47, "LAK": 4.2, "HSE06": 4.63}, {"member": "In:Ga:Zn = 0:1:2, cooled at 30 K/ps", "note": "Over 21 values, with a standard error of about 0.29. In 7, the form leaves a lasting rearrangement of the film. In 1, the form lies over another that a wider search found at its site.", "r²SCAN": 3.29, "LAK": 3.11, "HSE06": 3.4}, {"member": "In:Ga:Zn = 0:1:5, cooled at 30 K/ps", "note": "Over 22 values, with a standard error of about 0.27. In 2, the form lies over another that a wider search found at its site. In 3, the form leaves a lasting rearrangement of the film.", "r²SCAN": 3.93, "LAK": 3.68, "HSE06": 4.07}], "agreement": {"margin": 0.42, "all methods": {"on_each_member's_sign": {"agree": 6, "disagree": 0}, "on_each_pair's_order": {"agree": 14, "disagree": 0, "too_close_to_tell": 1}}, "LAK against r²SCAN": {"on_each_member's_sign": {"agree": 6, "disagree": 0}, "on_each_pair's_order": {"agree": 14, "disagree": 0, "too_close_to_tell": 1}, "mean_difference": -0.273, "mean_absolute_difference_as_percent_of_the_mean_size": 6.0, "mean_absolute_difference_in_changes_between_members_as_percent_of_their_mean_size": 5.8}, "HSE06 against r²SCAN": {"on_each_member's_sign": {"agree": 6, "disagree": 0}, "on_each_pair's_order": {"agree": 14, "disagree": 0, "too_close_to_tell": 1}, "mean_difference": 0.152, "mean_absolute_difference_as_percent_of_the_mean_size": 3.3, "mean_absolute_difference_in_changes_between_members_as_percent_of_their_mean_size": 2.5}}}, {"quantity": "the mean over a film of the size of ¹⁷O's C_Q at the most changed O within 4 Å at charge −1 (with two electrons trapped on metals), in MHz", "methods_and_checks": ["Plane-wave PAW DFT in VASP 6.6.1, with the potentials In_d, Ga_d_GW, Zn, O and H, at 450 eV, in a periodic amorphous cell of about 72 metal atoms, made self-consistent at the one k-point (¼, ¼, ¼). Each run begins with a rough one in PBEsol, which in a charged cell gives a BRMIX warning, as it starts from neutral atoms. Every run is a single point at a structure that r²SCAN relaxed in our DFT code, in a cell that a learned potential had quenched. A defect's structure is a minimum from a search about one site. It needn't be the lowest there, nor its charge the stable one. The cell has one defect for about 100 O, and a uniform background cancels any charge. Its O are matched to the perfect film's by the least movement, which also names any vacant site, and a distance from the defect is from the nearest of that site and its H. r²SCAN and LAK are meta-GGAs, and HSE06 is a screened hybrid. A quadrupole coupling, as NMR sees it, is C_Q = eQV_zz/h, where V_zz is the largest principal value in size of the electric field gradient at the nucleus, with the atoms at rest and no spin. η is that tensor's asymmetry, from 0 to 1, and near 1 the sign of C_Q means little. Q is 2.85783 for ²H, −25.58 for ¹⁷O, 772 for ¹¹⁵In, 107 for ⁷¹Ga and 122 for ⁶⁷Zn, in mb (Pyykkö, Mol. Phys. 116, 1328, 2018), the last good to 8%. The cores are frozen, so their polarisation is left out. The atoms described are any H, any hydroxyl's O, the nearest metal to any H on metal and, where electrons are trapped, the nearby metal or pair of metals whose spheres gain most s electrons in r²SCAN. Beside an H, those must also match the metals that hold the electrons in our DFT code. If that leaves no O or no metal, the most changed one is added, which is that within 4 Å whose 1s level the defect moves most, up or down. In, Ga and Zn count as bonded to O within 2.65, 2.35 and 2.5 Å, and to H within 2.45, 2.2 and 2.25, and H to O within 1.3. Against PySCF's r²SCAN with all electrons in 11 small molecules, the gradients at In, Ga and Zn were on average 10 to 12% too small with the usual potentials, and 2 to 4% with semicore ones, which free the next s and p shells. With either they were about 4% too small at O, and 3% too large at H. In four cells of amorphous InGaZnO₄, semicore potentials raised In's by 10%, Ga's by 9% and Zn's by 4%. No value here is corrected for that. In five defects' cells with the usual potentials, a cutoff of 600 eV or four k-points moved an element's in r²SCAN by under 1% on average. No larger cell was tried, and no second code has repeated a film. Against seven measured couplings of Zn, Ga and O in crystalline oxides and hydroxides, r²SCAN's median miss was 20%, which misses our bar of 15%, LAK's 20% and HSE06's 18%. r²SCAN's were 20 to 26% too small at three Ga, 43% at the one Zn, and up to 17% too large at three O. With semicore potentials, which we tried afterwards, its median miss was 18%. We found none at In or H, or in a film. Sites with no such form, which can be most of them, give no value. Two sites that lead to one form count once, and a quantity is over those that have it in all its methods. The methods share their atoms, so they can agree on a difference that is only the sample's scatter."], "members": [{"member": "In:Ga:Zn = 0:1:0, cooled at 10 K/ps", "note": "Over 27 values, with a standard error of about 0.19. In 27, the form is of a sort that in HSE06 is almost never as stable as charge +1, except in Ga-rich films with no In. In 4, the form leaves a lasting rearrangement of the film. In 7, the form lies over another that a wider search found at its site. In 1, the form relaxes to another structure in HSE06.", "r²SCAN": 5.1, "LAK": 4.8, "HSE06": 5.25}, {"member": "In:Ga:Zn = 0:5:1, cooled at 10 K/ps", "note": "Over 27 values, with a standard error of about 0.21. In 27, the form is of a sort that in HSE06 is almost never as stable as charge +1, except in Ga-rich films with no In. In 9, the form lies over another that a wider search found at its site. In 2, the form leaves a lasting rearrangement of the film.", "r²SCAN": 4.88, "LAK": 4.58, "HSE06": 5.04}, {"member": "In:Ga:Zn = 0:2:1, cooled at 10 K/ps", "note": "Over 26 values, with a standard error of about 0.19. In 26, the form is of a sort that in HSE06 is almost never as stable as charge +1, except in Ga-rich films with no In. In 9, the form lies over another that a wider search found at its site. In 5, the form leaves a lasting rearrangement of the film. In 1, the form is shallow in r²SCAN, and may ionise in a larger cell.", "r²SCAN": 4.85, "LAK": 4.56, "HSE06": 5.01}, {"member": "In:Ga:Zn = 0:1:1, cooled at 10 K/ps", "note": "Over 27 values, with a standard error of about 0.25. In 27, the form is of a sort that in HSE06 is almost never as stable as charge +1, except in Ga-rich films with no In. In 8, the form lies over another that a wider search found at its site. In 3, the form is shallow in r²SCAN, and may ionise in a larger cell. In 3, the form leaves a lasting rearrangement of the film. In 1, the form relaxes to another structure in HSE06.", "r²SCAN": 4.54, "LAK": 4.27, "HSE06": 4.7}, {"member": "In:Ga:Zn = 0:1:2, cooled at 30 K/ps", "note": "Over 23 values, with a standard error of about 0.27. In 12, the form lies over another that a wider search found at its site. In 23, the form is of a sort that in HSE06 is almost never as stable as charge +1, except in Ga-rich films with no In. In 6, the form is shallow in r²SCAN, and may ionise in a larger cell. In 3, the form leaves a lasting rearrangement of the film.", "r²SCAN": 3.2, "LAK": 3.01, "HSE06": 3.32}, {"member": "In:Ga:Zn = 0:1:5, cooled at 30 K/ps", "note": "Over 25 values, with a standard error of about 0.24. In 12, the form is shallow in r²SCAN, and may ionise in a larger cell. In 12, the form lies over another that a wider search found at its site. In 25, the form is of a sort that in HSE06 is almost never as stable as charge +1, except in Ga-rich films with no In. In 1, the form relaxes to another structure in HSE06.", "r²SCAN": 3.1, "LAK": 2.92, "HSE06": 3.19}], "agreement": {"margin": 0.39, "all methods": {"on_each_member's_sign": {"agree": 6, "disagree": 0}, "on_each_pair's_order": {"agree": 9, "disagree": 0, "too_close_to_tell": 6}}, "LAK against r²SCAN": {"on_each_member's_sign": {"agree": 6, "disagree": 0}, "on_each_pair's_order": {"agree": 9, "disagree": 0, "too_close_to_tell": 6}, "mean_difference": -0.255, "mean_absolute_difference_as_percent_of_the_mean_size": 6.0, "mean_absolute_difference_in_changes_between_members_as_percent_of_their_mean_size": 6.2}, "HSE06 against r²SCAN": {"on_each_member's_sign": {"agree": 6, "disagree": 0}, "on_each_pair's_order": {"agree": 9, "disagree": 0, "too_close_to_tell": 6}, "mean_difference": 0.14, "mean_absolute_difference_as_percent_of_the_mean_size": 3.3, "mean_absolute_difference_in_changes_between_members_as_percent_of_their_mean_size": 3.1}}}, {"quantity": "the mean over a film of the size of ⁷¹Ga's C_Q at a metal with a share of the trapped electrons at charge −1 (with two electrons trapped on metals), in MHz", "methods_and_checks": ["Plane-wave PAW DFT in VASP 6.6.1, with the potentials In_d, Ga_d_GW, Zn, O and H, at 450 eV, in a periodic amorphous cell of about 72 metal atoms, made self-consistent at the one k-point (¼, ¼, ¼). Each run begins with a rough one in PBEsol, which in a charged cell gives a BRMIX warning, as it starts from neutral atoms. Every run is a single point at a structure that r²SCAN relaxed in our DFT code, in a cell that a learned potential had quenched. A defect's structure is a minimum from a search about one site. It needn't be the lowest there, nor its charge the stable one. The cell has one defect for about 100 O, and a uniform background cancels any charge. Its O are matched to the perfect film's by the least movement, which also names any vacant site, and a distance from the defect is from the nearest of that site and its H. r²SCAN and LAK are meta-GGAs, and HSE06 is a screened hybrid. A quadrupole coupling, as NMR sees it, is C_Q = eQV_zz/h, where V_zz is the largest principal value in size of the electric field gradient at the nucleus, with the atoms at rest and no spin. η is that tensor's asymmetry, from 0 to 1, and near 1 the sign of C_Q means little. Q is 2.85783 for ²H, −25.58 for ¹⁷O, 772 for ¹¹⁵In, 107 for ⁷¹Ga and 122 for ⁶⁷Zn, in mb (Pyykkö, Mol. Phys. 116, 1328, 2018), the last good to 8%. The cores are frozen, so their polarisation is left out. The atoms described are any H, any hydroxyl's O, the nearest metal to any H on metal and, where electrons are trapped, the nearby metal or pair of metals whose spheres gain most s electrons in r²SCAN. Beside an H, those must also match the metals that hold the electrons in our DFT code. If that leaves no O or no metal, the most changed one is added, which is that within 4 Å whose 1s level the defect moves most, up or down. In, Ga and Zn count as bonded to O within 2.65, 2.35 and 2.5 Å, and to H within 2.45, 2.2 and 2.25, and H to O within 1.3. Against PySCF's r²SCAN with all electrons in 11 small molecules, the gradients at In, Ga and Zn were on average 10 to 12% too small with the usual potentials, and 2 to 4% with semicore ones, which free the next s and p shells. With either they were about 4% too small at O, and 3% too large at H. In four cells of amorphous InGaZnO₄, semicore potentials raised In's by 10%, Ga's by 9% and Zn's by 4%. No value here is corrected for that. In five defects' cells with the usual potentials, a cutoff of 600 eV or four k-points moved an element's in r²SCAN by under 1% on average. No larger cell was tried, and no second code has repeated a film. Against seven measured couplings of Zn, Ga and O in crystalline oxides and hydroxides, r²SCAN's median miss was 20%, which misses our bar of 15%, LAK's 20% and HSE06's 18%. r²SCAN's were 20 to 26% too small at three Ga, 43% at the one Zn, and up to 17% too large at three O. With semicore potentials, which we tried afterwards, its median miss was 18%. We found none at In or H, or in a film. Sites with no such form, which can be most of them, give no value. Two sites that lead to one form count once, and a quantity is over those that have it in all its methods. The methods share their atoms, so they can agree on a difference that is only the sample's scatter."], "members": [{"member": "In:Ga:Zn = 0:1:0, cooled at 10 K/ps", "note": "Over 52 values, with a standard error of about 0.9. In 52, the form is of a sort that in HSE06 is almost never as stable as charge +1, except in Ga-rich films with no In. In 8, the form leaves a lasting rearrangement of the film. In 12, the form lies over another that a wider search found at its site. In 2, the form relaxes to another structure in HSE06.", "r²SCAN": 25.5, "LAK": 26.7, "HSE06": 26.5}, {"member": "In:Ga:Zn = 0:5:1, cooled at 10 K/ps", "note": "Over 52 values, with a standard error of about 0.8. In 52, the form is of a sort that in HSE06 is almost never as stable as charge +1, except in Ga-rich films with no In. In 16, the form lies over another that a wider search found at its site. In 4, the form leaves a lasting rearrangement of the film.", "r²SCAN": 24.0, "LAK": 25.1, "HSE06": 24.9}, {"member": "In:Ga:Zn = 0:2:1, cooled at 10 K/ps", "note": "Over 40 values, with a standard error of about 1.1. In 40, the form is of a sort that in HSE06 is almost never as stable as charge +1, except in Ga-rich films with no In. In 13, the form lies over another that a wider search found at its site. In 7, the form leaves a lasting rearrangement of the film. In 1, the form is shallow in r²SCAN, and may ionise in a larger cell.", "r²SCAN": 24.7, "LAK": 25.9, "HSE06": 25.8}, {"member": "In:Ga:Zn = 0:1:1, cooled at 10 K/ps", "note": "Over 28 values, with a standard error of about 1.5. In 28, the form is of a sort that in HSE06 is almost never as stable as charge +1, except in Ga-rich films with no In. In 6, the form lies over another that a wider search found at its site. In 3, the form leaves a lasting rearrangement of the film.", "r²SCAN": 25.3, "LAK": 26.2, "HSE06": 26.4}, {"member": "In:Ga:Zn = 0:1:2, cooled at 30 K/ps", "note": "Over 18 values, with a standard error of about 1.8. In 7, the form lies over another that a wider search found at its site. In 18, the form is of a sort that in HSE06 is almost never as stable as charge +1, except in Ga-rich films with no In. In 4, the form is shallow in r²SCAN, and may ionise in a larger cell. In 3, the form leaves a lasting rearrangement of the film.", "r²SCAN": 25.9, "LAK": 27.1, "HSE06": 27.1}, {"member": "In:Ga:Zn = 0:1:5, cooled at 30 K/ps", "note": "Over 14 values, with a standard error of about 1.7. In 5, the form is shallow in r²SCAN, and may ionise in a larger cell. In 6, the form lies over another that a wider search found at its site. In 14, the form is of a sort that in HSE06 is almost never as stable as charge +1, except in Ga-rich films with no In.", "r²SCAN": 23.1, "LAK": 24.2, "HSE06": 24.2}], "agreement": {"margin": 2.6, "all methods": {"on_each_member's_sign": {"agree": 6, "disagree": 0}, "on_each_pair's_order": {"agree": 1, "disagree": 0, "too_close_to_tell": 14}}, "LAK against r²SCAN": {"on_each_member's_sign": {"agree": 6, "disagree": 0}, "on_each_pair's_order": {"agree": 1, "disagree": 0, "too_close_to_tell": 14}, "mean_difference": 1.12, "mean_absolute_difference_as_percent_of_the_mean_size": 4.5, "mean_absolute_difference_in_changes_between_members_as_percent_of_their_mean_size": null}, "HSE06 against r²SCAN": {"on_each_member's_sign": {"agree": 6, "disagree": 0}, "on_each_pair's_order": {"agree": 1, "disagree": 0, "too_close_to_tell": 14}, "mean_difference": 1.07, "mean_absolute_difference_as_percent_of_the_mean_size": 4.3, "mean_absolute_difference_in_changes_between_members_as_percent_of_their_mean_size": null}}}, {"quantity": "the mean over a film of the size of ⁷¹Ga's C_Q at the nearest metal to an H on metal at charge +1, in MHz", "methods_and_checks": ["Plane-wave PAW DFT in VASP 6.6.1, with the potentials In_d, Ga_d_GW, Zn, O and H, at 450 eV, in a periodic amorphous cell of about 72 metal atoms, made self-consistent at the one k-point (¼, ¼, ¼). Each run begins with a rough one in PBEsol, which in a charged cell gives a BRMIX warning, as it starts from neutral atoms. Every run is a single point at a structure that r²SCAN relaxed in our DFT code, in a cell that a learned potential had quenched. A defect's structure is a minimum from a search about one site. It needn't be the lowest there, nor its charge the stable one. The cell has one defect for about 100 O, and a uniform background cancels any charge. Its O are matched to the perfect film's by the least movement, which also names any vacant site, and a distance from the defect is from the nearest of that site and its H. r²SCAN and LAK are meta-GGAs, and HSE06 is a screened hybrid. A quadrupole coupling, as NMR sees it, is C_Q = eQV_zz/h, where V_zz is the largest principal value in size of the electric field gradient at the nucleus, with the atoms at rest and no spin. η is that tensor's asymmetry, from 0 to 1, and near 1 the sign of C_Q means little. Q is 2.85783 for ²H, −25.58 for ¹⁷O, 772 for ¹¹⁵In, 107 for ⁷¹Ga and 122 for ⁶⁷Zn, in mb (Pyykkö, Mol. Phys. 116, 1328, 2018), the last good to 8%. The cores are frozen, so their polarisation is left out. The atoms described are any H, any hydroxyl's O, the nearest metal to any H on metal and, where electrons are trapped, the nearby metal or pair of metals whose spheres gain most s electrons in r²SCAN. Beside an H, those must also match the metals that hold the electrons in our DFT code. If that leaves no O or no metal, the most changed one is added, which is that within 4 Å whose 1s level the defect moves most, up or down. In, Ga and Zn count as bonded to O within 2.65, 2.35 and 2.5 Å, and to H within 2.45, 2.2 and 2.25, and H to O within 1.3. Against PySCF's r²SCAN with all electrons in 11 small molecules, the gradients at In, Ga and Zn were on average 10 to 12% too small with the usual potentials, and 2 to 4% with semicore ones, which free the next s and p shells. With either they were about 4% too small at O, and 3% too large at H. In four cells of amorphous InGaZnO₄, semicore potentials raised In's by 10%, Ga's by 9% and Zn's by 4%. No value here is corrected for that. In five defects' cells with the usual potentials, a cutoff of 600 eV or four k-points moved an element's in r²SCAN by under 1% on average. No larger cell was tried, and no second code has repeated a film. Against seven measured couplings of Zn, Ga and O in crystalline oxides and hydroxides, r²SCAN's median miss was 20%, which misses our bar of 15%, LAK's 20% and HSE06's 18%. r²SCAN's were 20 to 26% too small at three Ga, 43% at the one Zn, and up to 17% too large at three O. With semicore potentials, which we tried afterwards, its median miss was 18%. We found none at In or H, or in a film. Sites with no such form, which can be most of them, give no value. Two sites that lead to one form count once, and a quantity is over those that have it in all its methods. The methods share their atoms, so they can agree on a difference that is only the sample's scatter."], "members": [{"member": "In:Ga:Zn = 0:1:0, cooled at 10 K/ps", "note": "Over 24 values, with a standard error of about 1.6. In 2, the form leaves a lasting rearrangement of the film.", "r²SCAN": 20.3, "LAK": 20.4, "HSE06": 20.9}, {"member": "In:Ga:Zn = 0:5:1, cooled at 10 K/ps", "note": "Over 24 values, with a standard error of about 1.3. In 7, the form leaves a lasting rearrangement of the film.", "r²SCAN": 21.0, "LAK": 21.0}, {"member": "In:Ga:Zn = 0:2:1, cooled at 10 K/ps", "note": "Over 23 values, with a standard error of about 1.3. In 5, the form leaves a lasting rearrangement of the film. In 1, the form lies over another that a wider search found at its site.", "r²SCAN": 18.6, "LAK": 18.6, "HSE06": 19.2}, {"member": "In:Ga:Zn = 0:1:1, cooled at 10 K/ps", "note": "Over 14 values, with a standard error of about 1.6.", "r²SCAN": 17.0, "LAK": 17.0, "HSE06": 17.7}, {"member": "In:Ga:Zn = 0:1:2, cooled at 30 K/ps", "note": "Over 16 values, with a standard error of about 1.9. In 5, the form leaves a lasting rearrangement of the film.", "r²SCAN": 17.1, "LAK": 17.1, "HSE06": 17.7}, {"member": "In:Ga:Zn = 0:1:5, cooled at 30 K/ps", "note": "Over 10 values, with a standard error of about 2.3. In 2, the form leaves a lasting rearrangement of the film.", "r²SCAN": 13.0, "LAK": 12.9, "HSE06": 13.6}]}, {"quantity": "the mean over a film of the size of ⁷¹Ga's C_Q at the nearest metal to an H on metal at charge −1 (with two electrons trapped on metals), in MHz", "methods_and_checks": ["Plane-wave PAW DFT in VASP 6.6.1, with the potentials In_d, Ga_d_GW, Zn, O and H, at 450 eV, in a periodic amorphous cell of about 72 metal atoms, made self-consistent at the one k-point (¼, ¼, ¼). Each run begins with a rough one in PBEsol, which in a charged cell gives a BRMIX warning, as it starts from neutral atoms. Every run is a single point at a structure that r²SCAN relaxed in our DFT code, in a cell that a learned potential had quenched. A defect's structure is a minimum from a search about one site. It needn't be the lowest there, nor its charge the stable one. The cell has one defect for about 100 O, and a uniform background cancels any charge. Its O are matched to the perfect film's by the least movement, which also names any vacant site, and a distance from the defect is from the nearest of that site and its H. r²SCAN and LAK are meta-GGAs, and HSE06 is a screened hybrid. A quadrupole coupling, as NMR sees it, is C_Q = eQV_zz/h, where V_zz is the largest principal value in size of the electric field gradient at the nucleus, with the atoms at rest and no spin. η is that tensor's asymmetry, from 0 to 1, and near 1 the sign of C_Q means little. Q is 2.85783 for ²H, −25.58 for ¹⁷O, 772 for ¹¹⁵In, 107 for ⁷¹Ga and 122 for ⁶⁷Zn, in mb (Pyykkö, Mol. Phys. 116, 1328, 2018), the last good to 8%. The cores are frozen, so their polarisation is left out. The atoms described are any H, any hydroxyl's O, the nearest metal to any H on metal and, where electrons are trapped, the nearby metal or pair of metals whose spheres gain most s electrons in r²SCAN. Beside an H, those must also match the metals that hold the electrons in our DFT code. If that leaves no O or no metal, the most changed one is added, which is that within 4 Å whose 1s level the defect moves most, up or down. In, Ga and Zn count as bonded to O within 2.65, 2.35 and 2.5 Å, and to H within 2.45, 2.2 and 2.25, and H to O within 1.3. Against PySCF's r²SCAN with all electrons in 11 small molecules, the gradients at In, Ga and Zn were on average 10 to 12% too small with the usual potentials, and 2 to 4% with semicore ones, which free the next s and p shells. With either they were about 4% too small at O, and 3% too large at H. In four cells of amorphous InGaZnO₄, semicore potentials raised In's by 10%, Ga's by 9% and Zn's by 4%. No value here is corrected for that. In five defects' cells with the usual potentials, a cutoff of 600 eV or four k-points moved an element's in r²SCAN by under 1% on average. No larger cell was tried, and no second code has repeated a film. Against seven measured couplings of Zn, Ga and O in crystalline oxides and hydroxides, r²SCAN's median miss was 20%, which misses our bar of 15%, LAK's 20% and HSE06's 18%. r²SCAN's were 20 to 26% too small at three Ga, 43% at the one Zn, and up to 17% too large at three O. With semicore potentials, which we tried afterwards, its median miss was 18%. We found none at In or H, or in a film. Sites with no such form, which can be most of them, give no value. Two sites that lead to one form count once, and a quantity is over those that have it in all its methods. The methods share their atoms, so they can agree on a difference that is only the sample's scatter."], "members": [{"member": "In:Ga:Zn = 0:1:0, cooled at 10 K/ps", "note": "Over 24 values, with a standard error of about 1.9. In 24, the form is of a sort that in HSE06 is almost never as stable as charge +1, except in Ga-rich films with no In. In 3, the form leaves a lasting rearrangement of the film. In 6, the form lies over another that a wider search found at its site. In 1, the form relaxes to another structure in HSE06.", "r²SCAN": 25.1, "LAK": 25.2, "HSE06": 25.7}, {"member": "In:Ga:Zn = 0:5:1, cooled at 10 K/ps", "note": "Over 21 values, with a standard error of about 1.7. In 21, the form is of a sort that in HSE06 is almost never as stable as charge +1, except in Ga-rich films with no In. In 6, the form lies over another that a wider search found at its site. In 2, the form leaves a lasting rearrangement of the film.", "r²SCAN": 21.2, "LAK": 21.3}, {"member": "In:Ga:Zn = 0:2:1, cooled at 10 K/ps", "note": "Over 20 values, with a standard error of about 1.9. In 20, the form is of a sort that in HSE06 is almost never as stable as charge +1, except in Ga-rich films with no In. In 5, the form lies over another that a wider search found at its site. In 1, the form is shallow in r²SCAN, and may ionise in a larger cell. In 3, the form leaves a lasting rearrangement of the film.", "r²SCAN": 20.3, "LAK": 20.4, "HSE06": 20.9}, {"member": "In:Ga:Zn = 0:1:1, cooled at 10 K/ps", "note": "Over 12 values, with a standard error of about 1.7. In 4, the form lies over another that a wider search found at its site. In 12, the form is of a sort that in HSE06 is almost never as stable as charge +1, except in Ga-rich films with no In. In 2, the form is shallow in r²SCAN, and may ionise in a larger cell. In 2, the form leaves a lasting rearrangement of the film.", "r²SCAN": 18.7, "LAK": 18.7, "HSE06": 19.3}, {"member": "In:Ga:Zn = 0:1:2, cooled at 30 K/ps", "note": "Over 10 values, with a standard error of about 2.0. In 5, the form lies over another that a wider search found at its site. In 10, the form is of a sort that in HSE06 is almost never as stable as charge +1, except in Ga-rich films with no In. In 1, the form leaves a lasting rearrangement of the film. In 2, the form is shallow in r²SCAN, and may ionise in a larger cell."}, {"member": "In:Ga:Zn = 0:1:5, cooled at 30 K/ps", "note": "Over 4 values, with a standard error of about 3.5. In 2, the form lies over another that a wider search found at its site. In 4, the form is of a sort that in HSE06 is almost never as stable as charge +1, except in Ga-rich films with no In. In 2, the form is shallow in r²SCAN, and may ionise in a larger cell.", "r²SCAN": 15.2, "LAK": 15.4, "HSE06": 15.6}]}, {"quantity": "the mean over a film of the size of ⁶⁷Zn's C_Q at the nearest metal to an H on metal at charge −1 (with two electrons trapped on metals), in MHz", "methods_and_checks": ["Plane-wave PAW DFT in VASP 6.6.1, with the potentials In_d, Ga_d_GW, Zn, O and H, at 450 eV, in a periodic amorphous cell of about 72 metal atoms, made self-consistent at the one k-point (¼, ¼, ¼). Each run begins with a rough one in PBEsol, which in a charged cell gives a BRMIX warning, as it starts from neutral atoms. Every run is a single point at a structure that r²SCAN relaxed in our DFT code, in a cell that a learned potential had quenched. A defect's structure is a minimum from a search about one site. It needn't be the lowest there, nor its charge the stable one. The cell has one defect for about 100 O, and a uniform background cancels any charge. Its O are matched to the perfect film's by the least movement, which also names any vacant site, and a distance from the defect is from the nearest of that site and its H. r²SCAN and LAK are meta-GGAs, and HSE06 is a screened hybrid. A quadrupole coupling, as NMR sees it, is C_Q = eQV_zz/h, where V_zz is the largest principal value in size of the electric field gradient at the nucleus, with the atoms at rest and no spin. η is that tensor's asymmetry, from 0 to 1, and near 1 the sign of C_Q means little. Q is 2.85783 for ²H, −25.58 for ¹⁷O, 772 for ¹¹⁵In, 107 for ⁷¹Ga and 122 for ⁶⁷Zn, in mb (Pyykkö, Mol. Phys. 116, 1328, 2018), the last good to 8%. The cores are frozen, so their polarisation is left out. The atoms described are any H, any hydroxyl's O, the nearest metal to any H on metal and, where electrons are trapped, the nearby metal or pair of metals whose spheres gain most s electrons in r²SCAN. Beside an H, those must also match the metals that hold the electrons in our DFT code. If that leaves no O or no metal, the most changed one is added, which is that within 4 Å whose 1s level the defect moves most, up or down. In, Ga and Zn count as bonded to O within 2.65, 2.35 and 2.5 Å, and to H within 2.45, 2.2 and 2.25, and H to O within 1.3. Against PySCF's r²SCAN with all electrons in 11 small molecules, the gradients at In, Ga and Zn were on average 10 to 12% too small with the usual potentials, and 2 to 4% with semicore ones, which free the next s and p shells. With either they were about 4% too small at O, and 3% too large at H. In four cells of amorphous InGaZnO₄, semicore potentials raised In's by 10%, Ga's by 9% and Zn's by 4%. No value here is corrected for that. In five defects' cells with the usual potentials, a cutoff of 600 eV or four k-points moved an element's in r²SCAN by under 1% on average. No larger cell was tried, and no second code has repeated a film. Against seven measured couplings of Zn, Ga and O in crystalline oxides and hydroxides, r²SCAN's median miss was 20%, which misses our bar of 15%, LAK's 20% and HSE06's 18%. r²SCAN's were 20 to 26% too small at three Ga, 43% at the one Zn, and up to 17% too large at three O. With semicore potentials, which we tried afterwards, its median miss was 18%. We found none at In or H, or in a film. Sites with no such form, which can be most of them, give no value. Two sites that lead to one form count once, and a quantity is over those that have it in all its methods. The methods share their atoms, so they can agree on a difference that is only the sample's scatter."], "members": [{"member": "In:Ga:Zn = 0:5:1, cooled at 10 K/ps", "note": "Over 4 values, with a standard error of about 3.5. In 2, the form lies over another that a wider search found at its site. In 4, the form is of a sort that in HSE06 is almost never as stable as charge +1, except in Ga-rich films with no In.", "r²SCAN": 21.9, "HSE06": 22.7}, {"member": "In:Ga:Zn = 0:1:1, cooled at 10 K/ps", "note": "Over 11 values, with a standard error of about 2.1. In 11, the form is of a sort that in HSE06 is almost never as stable as charge +1, except in Ga-rich films with no In. In 4, the form lies over another that a wider search found at its site. In 1, the form leaves a lasting rearrangement of the film. In 1, the form is shallow in r²SCAN, and may ionise in a larger cell. In 1, the form relaxes to another structure in HSE06.", "r²SCAN": 26.5, "LAK": 27.0, "HSE06": 27.3}, {"member": "In:Ga:Zn = 0:1:2, cooled at 30 K/ps", "note": "Over 13 values, with a standard error of about 3.7. In 4, the form is shallow in r²SCAN, and may ionise in a larger cell. In 13, the form is of a sort that in HSE06 is almost never as stable as charge +1, except in Ga-rich films with no In. In 7, the form lies over another that a wider search found at its site. In 2, the form leaves a lasting rearrangement of the film.", "r²SCAN": 25.3, "LAK": 25.6, "HSE06": 25.9}, {"member": "In:Ga:Zn = 0:1:5, cooled at 30 K/ps", "note": "Over 19 values, with a standard error of about 1.6. In 9, the form is shallow in r²SCAN, and may ionise in a larger cell. In 9, the form lies over another that a wider search found at its site. In 19, the form is of a sort that in HSE06 is almost never as stable as charge +1, except in Ga-rich films with no In. In 1, the form relaxes to another structure in HSE06.", "r²SCAN": 19.2, "LAK": 19.5, "HSE06": 19.8}]}, {"quantity": "the mean over a film of the size of ⁶⁷Zn's C_Q at a metal with a share of the trapped electrons at charge −1 (with two electrons trapped on metals), in MHz", "methods_and_checks": ["Plane-wave PAW DFT in VASP 6.6.1, with the potentials In_d, Ga_d_GW, Zn, O and H, at 450 eV, in a periodic amorphous cell of about 72 metal atoms, made self-consistent at the one k-point (¼, ¼, ¼). Each run begins with a rough one in PBEsol, which in a charged cell gives a BRMIX warning, as it starts from neutral atoms. Every run is a single point at a structure that r²SCAN relaxed in our DFT code, in a cell that a learned potential had quenched. A defect's structure is a minimum from a search about one site. It needn't be the lowest there, nor its charge the stable one. The cell has one defect for about 100 O, and a uniform background cancels any charge. Its O are matched to the perfect film's by the least movement, which also names any vacant site, and a distance from the defect is from the nearest of that site and its H. r²SCAN and LAK are meta-GGAs, and HSE06 is a screened hybrid. A quadrupole coupling, as NMR sees it, is C_Q = eQV_zz/h, where V_zz is the largest principal value in size of the electric field gradient at the nucleus, with the atoms at rest and no spin. η is that tensor's asymmetry, from 0 to 1, and near 1 the sign of C_Q means little. Q is 2.85783 for ²H, −25.58 for ¹⁷O, 772 for ¹¹⁵In, 107 for ⁷¹Ga and 122 for ⁶⁷Zn, in mb (Pyykkö, Mol. Phys. 116, 1328, 2018), the last good to 8%. The cores are frozen, so their polarisation is left out. The atoms described are any H, any hydroxyl's O, the nearest metal to any H on metal and, where electrons are trapped, the nearby metal or pair of metals whose spheres gain most s electrons in r²SCAN. Beside an H, those must also match the metals that hold the electrons in our DFT code. If that leaves no O or no metal, the most changed one is added, which is that within 4 Å whose 1s level the defect moves most, up or down. In, Ga and Zn count as bonded to O within 2.65, 2.35 and 2.5 Å, and to H within 2.45, 2.2 and 2.25, and H to O within 1.3. Against PySCF's r²SCAN with all electrons in 11 small molecules, the gradients at In, Ga and Zn were on average 10 to 12% too small with the usual potentials, and 2 to 4% with semicore ones, which free the next s and p shells. With either they were about 4% too small at O, and 3% too large at H. In four cells of amorphous InGaZnO₄, semicore potentials raised In's by 10%, Ga's by 9% and Zn's by 4%. No value here is corrected for that. In five defects' cells with the usual potentials, a cutoff of 600 eV or four k-points moved an element's in r²SCAN by under 1% on average. No larger cell was tried, and no second code has repeated a film. Against seven measured couplings of Zn, Ga and O in crystalline oxides and hydroxides, r²SCAN's median miss was 20%, which misses our bar of 15%, LAK's 20% and HSE06's 18%. r²SCAN's were 20 to 26% too small at three Ga, 43% at the one Zn, and up to 17% too large at three O. With semicore potentials, which we tried afterwards, its median miss was 18%. We found none at In or H, or in a film. Sites with no such form, which can be most of them, give no value. Two sites that lead to one form count once, and a quantity is over those that have it in all its methods. The methods share their atoms, so they can agree on a difference that is only the sample's scatter."], "members": [{"member": "In:Ga:Zn = 0:2:1, cooled at 10 K/ps", "note": "Over 11 values, with a standard error of about 3.2. In 5, the form lies over another that a wider search found at its site. In 11, the form is of a sort that in HSE06 is almost never as stable as charge +1, except in Ga-rich films with no In. In 3, the form leaves a lasting rearrangement of the film. In 1, the form is shallow in r²SCAN, and may ionise in a larger cell.", "r²SCAN": 24.8, "LAK": 25.3, "HSE06": 25.8}, {"member": "In:Ga:Zn = 0:1:1, cooled at 10 K/ps", "note": "Over 23 values, with a standard error of about 2.2. In 23, the form is of a sort that in HSE06 is almost never as stable as charge +1, except in Ga-rich films with no In. In 9, the form lies over another that a wider search found at its site. In 6, the form is shallow in r²SCAN, and may ionise in a larger cell. In 2, the form leaves a lasting rearrangement of the film. In 2, the form relaxes to another structure in HSE06.", "r²SCAN": 28.1, "LAK": 28.7, "HSE06": 29.3}, {"member": "In:Ga:Zn = 0:1:2, cooled at 30 K/ps", "note": "Over 25 values, with a standard error of about 1.8. In 16, the form lies over another that a wider search found at its site. In 25, the form is of a sort that in HSE06 is almost never as stable as charge +1, except in Ga-rich films with no In. In 2, the form leaves a lasting rearrangement of the film. In 6, the form is shallow in r²SCAN, and may ionise in a larger cell.", "r²SCAN": 24.6, "LAK": 25.3, "HSE06": 25.6}, {"member": "In:Ga:Zn = 0:1:5, cooled at 30 K/ps", "note": "Over 31 values, with a standard error of about 2.0. In 15, the form is shallow in r²SCAN, and may ionise in a larger cell. In 16, the form lies over another that a wider search found at its site. In 31, the form is of a sort that in HSE06 is almost never as stable as charge +1, except in Ga-rich films with no In. In 1, the form relaxes to another structure in HSE06.", "r²SCAN": 23.1, "LAK": 23.8, "HSE06": 24.3}], "agreement": {"margin": 4.5, "all methods": {"on_each_member's_sign": {"agree": 4, "disagree": 0}, "on_each_pair's_order": {"agree": 1, "disagree": 0, "too_close_to_tell": 5}}, "LAK against r²SCAN": {"on_each_member's_sign": {"agree": 4, "disagree": 0}, "on_each_pair's_order": {"agree": 1, "disagree": 0, "too_close_to_tell": 5}, "mean_difference": 0.625, "mean_absolute_difference_as_percent_of_the_mean_size": 2.5, "mean_absolute_difference_in_changes_between_members_as_percent_of_their_mean_size": null}, "HSE06 against r²SCAN": {"on_each_member's_sign": {"agree": 4, "disagree": 0}, "on_each_pair's_order": {"agree": 1, "disagree": 0, "too_close_to_tell": 5}, "mean_difference": 1.1, "mean_absolute_difference_as_percent_of_the_mean_size": 4.4, "mean_absolute_difference_in_changes_between_members_as_percent_of_their_mean_size": null}}}, {"quantity": "the mean over a film of the size of ⁶⁷Zn's C_Q at the nearest metal to an H on metal at charge +1, in MHz", "methods_and_checks": ["Plane-wave PAW DFT in VASP 6.6.1, with the potentials In_d, Ga_d_GW, Zn, O and H, at 450 eV, in a periodic amorphous cell of about 72 metal atoms, made self-consistent at the one k-point (¼, ¼, ¼). Each run begins with a rough one in PBEsol, which in a charged cell gives a BRMIX warning, as it starts from neutral atoms. Every run is a single point at a structure that r²SCAN relaxed in our DFT code, in a cell that a learned potential had quenched. A defect's structure is a minimum from a search about one site. It needn't be the lowest there, nor its charge the stable one. The cell has one defect for about 100 O, and a uniform background cancels any charge. Its O are matched to the perfect film's by the least movement, which also names any vacant site, and a distance from the defect is from the nearest of that site and its H. r²SCAN and LAK are meta-GGAs, and HSE06 is a screened hybrid. A quadrupole coupling, as NMR sees it, is C_Q = eQV_zz/h, where V_zz is the largest principal value in size of the electric field gradient at the nucleus, with the atoms at rest and no spin. η is that tensor's asymmetry, from 0 to 1, and near 1 the sign of C_Q means little. Q is 2.85783 for ²H, −25.58 for ¹⁷O, 772 for ¹¹⁵In, 107 for ⁷¹Ga and 122 for ⁶⁷Zn, in mb (Pyykkö, Mol. Phys. 116, 1328, 2018), the last good to 8%. The cores are frozen, so their polarisation is left out. The atoms described are any H, any hydroxyl's O, the nearest metal to any H on metal and, where electrons are trapped, the nearby metal or pair of metals whose spheres gain most s electrons in r²SCAN. Beside an H, those must also match the metals that hold the electrons in our DFT code. If that leaves no O or no metal, the most changed one is added, which is that within 4 Å whose 1s level the defect moves most, up or down. In, Ga and Zn count as bonded to O within 2.65, 2.35 and 2.5 Å, and to H within 2.45, 2.2 and 2.25, and H to O within 1.3. Against PySCF's r²SCAN with all electrons in 11 small molecules, the gradients at In, Ga and Zn were on average 10 to 12% too small with the usual potentials, and 2 to 4% with semicore ones, which free the next s and p shells. With either they were about 4% too small at O, and 3% too large at H. In four cells of amorphous InGaZnO₄, semicore potentials raised In's by 10%, Ga's by 9% and Zn's by 4%. No value here is corrected for that. In five defects' cells with the usual potentials, a cutoff of 600 eV or four k-points moved an element's in r²SCAN by under 1% on average. No larger cell was tried, and no second code has repeated a film. Against seven measured couplings of Zn, Ga and O in crystalline oxides and hydroxides, r²SCAN's median miss was 20%, which misses our bar of 15%, LAK's 20% and HSE06's 18%. r²SCAN's were 20 to 26% too small at three Ga, 43% at the one Zn, and up to 17% too large at three O. With semicore potentials, which we tried afterwards, its median miss was 18%. We found none at In or H, or in a film. Sites with no such form, which can be most of them, give no value. Two sites that lead to one form count once, and a quantity is over those that have it in all its methods. The methods share their atoms, so they can agree on a difference that is only the sample's scatter."], "members": [{"member": "In:Ga:Zn = 0:1:1, cooled at 10 K/ps", "note": "Over 10 values, with a standard error of about 3.6. In 3, the form leaves a lasting rearrangement of the film.", "LAK": 22.2, "HSE06": 22.6}, {"member": "In:Ga:Zn = 0:1:2, cooled at 30 K/ps", "note": "Over 5 values, with a standard error of about 1.4. In 2, the form leaves a lasting rearrangement of the film. In 1, the form lies over another that a wider search found at its site.", "r²SCAN": 17.4, "LAK": 17.8, "HSE06": 18.0}, {"member": "In:Ga:Zn = 0:1:5, cooled at 30 K/ps", "note": "Over 12 values, with a standard error of about 2.1. In 2, the form lies over another that a wider search found at its site. In 1, the form leaves a lasting rearrangement of the film.", "r²SCAN": 18.7, "LAK": 19.1, "HSE06": 19.3}]}]}